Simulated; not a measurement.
{"series": "Ions by the loss of L from SiH2L (L neutral), in the gas", "what_changes": "the ligand L", "about": "These values are gathered from the members' own records, and the series may have further members that aren't given here. A pair of members is compared in the methods that have both. The methods disagree on it if two put it in opposite orders, each by more than any stated margin, and it's otherwise too close to tell if one is within that margin. Signs are counted likewise. A percentage is null where the mean size is within the margin. Agreement between methods doesn't show that they're right.", "quantities": [{"quantity": "the threshold at 0 K of dissociative ionisation, in eV", "methods_and_checks": ["A threshold is the least energy that an electron has to bring for the parts at rest, with no barrier or resonance calculated, and a negative one means that the step gives out energy. Single points in PySCF, in a triple-zeta basis with diffuse functions (quadruple zeta for CCSD(T)), on ωB97X-D3(BJ) structures, with a shared spin–orbit shift and, unless the value is vertical, zero-point energy. A member may never have been made. Each ion has the lowest form that any start reached. Other isomers weren't searched for, and may lie lower. The check that follows covers only the members that are marked as within it. On 16 measured thresholds of dissociative ionisation (of halomethanes, three hydrides and three carbonyls), ωB97M-V is off by a mean of 0.25 eV (2.1%), which passes the limit of 3% that was set beforehand, as do its trends."], "members": [{"member": "e⁻ + SiH2(C2H4) → SiH2⁺ + C2H4 + 2 e⁻ (L = C2H4, ethylene)", "ωB97M-V": 10.93, "PBE0-D3(BJ)": 11.09, "r²SCAN-D4": 11.07, "B2GP-PLYP-D3(BJ)": 10.82, "CCSD(T)": 10.96}, {"member": "e⁻ + SiH2(CO) → SiH2⁺ + CO + 2 e⁻ (L = CO, carbonyl)", "ωB97M-V": 9.99, "PBE0-D3(BJ)": 10.28, "r²SCAN-D4": 10.38, "B2GP-PLYP-D3(BJ)": 9.95, "CCSD(T)": 10.03}, {"member": "e⁻ + SiH2(PH3) → SiH2⁺ + PH3 + 2 e⁻ (L = PH3, phosphine)", "ωB97M-V": 9.97, "PBE0-D3(BJ)": 10.15, "r²SCAN-D4": 10.12, "B2GP-PLYP-D3(BJ)": 9.93, "CCSD(T)": 10.04}, {"member": "e⁻ + SiH2(PMe3) → SiH2⁺ + PMe3 + 2 e⁻ (L = PMe3, trimethylphosphine)", "ωB97M-V": 10.63, "PBE0-D3(BJ)": 10.83, "r²SCAN-D4": 10.8, "B2GP-PLYP-D3(BJ)": 10.6, "CCSD(T)": 10.71}, {"member": "e⁻ + SiH2(AsH3) → SiH2⁺ + AsH3 + 2 e⁻ (L = AsH3, arsine)", "ωB97M-V": 9.76, "PBE0-D3(BJ)": 9.91, "r²SCAN-D4": 9.84, "B2GP-PLYP-D3(BJ)": 9.72, "CCSD(T)": 9.83}, {"member": "e⁻ + SiH2(NHMe2) → SiH2⁺ + HNMe2 + 2 e⁻ (L = NHMe2, dimethylamine)", "ωB97M-V": 10.43, "PBE0-D3(BJ)": 10.44, "r²SCAN-D4": 10.41, "B2GP-PLYP-D3(BJ)": 10.32, "CCSD(T)": 10.52}, {"member": "e⁻ + SiH2(NMe3) → SiH2⁺ + NMe3 + 2 e⁻ (L = NMe3, trimethylamine)", "ωB97M-V": 10.41, "PBE0-D3(BJ)": 10.39, "r²SCAN-D4": 10.36, "B2GP-PLYP-D3(BJ)": 10.31, "CCSD(T)": 10.52}, {"member": "e⁻ + SiH2(py) → SiH2⁺ + pyridine + 2 e⁻ (L = py, pyridine)", "ωB97M-V": 10.28, "PBE0-D3(BJ)": 10.38, "r²SCAN-D4": 10.41, "B2GP-PLYP-D3(BJ)": 10.22, "CCSD(T)": 10.39}, {"member": "e⁻ + SiH2(NCMe) → SiH2⁺ + MeCN + 2 e⁻ (L = NCMe, acetonitrile)", "note": "SiH2(NCMe) has 1 further Si–C contact at a bonding distance (1.78 Å).", "ωB97M-V": 10.27, "PBE0-D3(BJ)": 10.45, "r²SCAN-D4": 10.47, "B2GP-PLYP-D3(BJ)": 10.14, "CCSD(T)": 10.31}, {"member": "e⁻ + SiH2(OH2) → SiH2⁺ + H2O + 2 e⁻ (L = OH2, aqua)", "ωB97M-V": 9.63, "PBE0-D3(BJ)": 9.58, "r²SCAN-D4": 9.55, "B2GP-PLYP-D3(BJ)": 9.45, "CCSD(T)": 9.63}, {"member": "e⁻ + SiH2(OMe2) → SiH2⁺ + Me2O + 2 e⁻ (L = OMe2, dimethyl ether)", "ωB97M-V": 9.87, "PBE0-D3(BJ)": 9.8, "r²SCAN-D4": 9.78, "B2GP-PLYP-D3(BJ)": 9.74, "CCSD(T)": 9.93}, {"member": "e⁻ + SiH2(thf) → SiH2⁺ + THF + 2 e⁻ (L = thf, tetrahydrofuran)", "ωB97M-V": 9.98, "PBE0-D3(BJ)": 9.92, "r²SCAN-D4": 9.9, "B2GP-PLYP-D3(BJ)": 9.86, "CCSD(T)": 10.03}, {"member": "e⁻ + SiH2(SMe2) → SiH2⁺ + Me2S + 2 e⁻ (L = SMe2, dimethyl sulfide)", "ωB97M-V": 10.13, "PBE0-D3(BJ)": 10.25, "r²SCAN-D4": 10.22, "B2GP-PLYP-D3(BJ)": 10.05, "CCSD(T)": 10.19}], "agreement": {"margin": 0.05, "all methods": {"on_each_member's_sign": {"agree": 13, "disagree": 0}, "on_each_pair's_order": {"agree": 63, "disagree": 5, "too_close_to_tell": 10}}, "PBE0-D3(BJ) against ωB97M-V": {"on_each_member's_sign": {"agree": 13, "disagree": 0}, "on_each_pair's_order": {"agree": 67, "disagree": 2, "too_close_to_tell": 9}, "mean_difference": 0.0915, "mean_absolute_difference_as_percent_of_the_mean_size": 1.2, "mean_absolute_difference_in_changes_between_members_as_percent_of_their_mean_size": 32.1}, "r²SCAN-D4 against ωB97M-V": {"on_each_member's_sign": {"agree": 13, "disagree": 0}, "on_each_pair's_order": {"agree": 64, "disagree": 4, "too_close_to_tell": 10}, "mean_difference": 0.0792, "mean_absolute_difference_as_percent_of_the_mean_size": 1.3, "mean_absolute_difference_in_changes_between_members_as_percent_of_their_mean_size": 37.7}, "B2GP-PLYP-D3(BJ) against ωB97M-V": {"on_each_member's_sign": {"agree": 13, "disagree": 0}, "on_each_pair's_order": {"agree": 72, "disagree": 0, "too_close_to_tell": 6}, "mean_difference": -0.09, "mean_absolute_difference_as_percent_of_the_mean_size": 0.9, "mean_absolute_difference_in_changes_between_members_as_percent_of_their_mean_size": 12.5}, "CCSD(T) against ωB97M-V": {"on_each_member's_sign": {"agree": 13, "disagree": 0}, "on_each_pair's_order": {"agree": 73, "disagree": 0, "too_close_to_tell": 5}, "mean_difference": 0.0623, "mean_absolute_difference_as_percent_of_the_mean_size": 0.6, "mean_absolute_difference_in_changes_between_members_as_percent_of_their_mean_size": 8.6}}}, {"quantity": "the threshold at 0 K of dissociative attachment, with the electron on what remains, in eV", "methods_and_checks": ["A threshold is the least energy that an electron has to bring for the parts at rest, with no barrier or resonance calculated, and a negative one means that the step gives out energy. Single points in PySCF, in a triple-zeta basis with diffuse functions (quadruple zeta for CCSD(T)), on ωB97X-D3(BJ) structures, with a shared spin–orbit shift and, unless the value is vertical, zero-point energy. A member may never have been made. Each ion has the lowest form that any start reached. Other isomers weren't searched for, and may lie lower. Thresholds of attachment aren't checked against measurements."], "members": [{"member": "e⁻ + SiH2(C2H4) → SiH2⁻ + C2H4 (L = C2H4, ethylene)", "ωB97M-V": 0.9, "PBE0-D3(BJ)": 0.92, "r²SCAN-D4": 0.82, "B2GP-PLYP-D3(BJ)": 0.89, "CCSD(T)": 0.79}, {"member": "e⁻ + SiH2(CO) → SiH2⁻ + CO (L = CO, carbonyl)", "ωB97M-V": -0.03, "PBE0-D3(BJ)": 0.11, "r²SCAN-D4": 0.13, "B2GP-PLYP-D3(BJ)": 0.02, "CCSD(T)": -0.14}, {"member": "e⁻ + SiH2(PH3) → SiH2⁻ + PH3 (L = PH3, phosphine)", "ωB97M-V": -0.06, "PBE0-D3(BJ)": -0.02, "r²SCAN-D4": -0.13, "B2GP-PLYP-D3(BJ)": 0.0, "CCSD(T)": -0.13}, {"member": "e⁻ + SiH2(PMe3) → SiH2⁻ + PMe3 (L = PMe3, trimethylphosphine)", "ωB97M-V": 0.6, "PBE0-D3(BJ)": 0.66, "r²SCAN-D4": 0.55, "B2GP-PLYP-D3(BJ)": 0.67, "CCSD(T)": 0.54}, {"member": "e⁻ + SiH2(AsH3) → SiH2⁻ + AsH3 (L = AsH3, arsine)", "ωB97M-V": -0.26, "PBE0-D3(BJ)": -0.26, "r²SCAN-D4": -0.41, "B2GP-PLYP-D3(BJ)": -0.2, "CCSD(T)": -0.34}, {"member": "e⁻ + SiH2(NHMe2) → SiH2⁻ + HNMe2 (L = NHMe2, dimethylamine)", "ωB97M-V": 0.41, "PBE0-D3(BJ)": 0.27, "r²SCAN-D4": 0.16, "B2GP-PLYP-D3(BJ)": 0.39, "CCSD(T)": 0.35}, {"member": "e⁻ + SiH2(NMe3) → SiH2⁻ + NMe3 (L = NMe3, trimethylamine)", "ωB97M-V": 0.39, "PBE0-D3(BJ)": 0.22, "r²SCAN-D4": 0.11, "B2GP-PLYP-D3(BJ)": 0.39, "CCSD(T)": 0.35}, {"member": "e⁻ + SiH2(py) → SiH2⁻ + pyridine (L = py, pyridine)", "ωB97M-V": 0.26, "PBE0-D3(BJ)": 0.21, "r²SCAN-D4": 0.16, "B2GP-PLYP-D3(BJ)": 0.3, "CCSD(T)": 0.21}, {"member": "e⁻ + SiH2(NCMe) → SiH2⁻ + MeCN (L = NCMe, acetonitrile)", "note": "SiH2(NCMe) has 1 further Si–C contact at a bonding distance (1.78 Å).", "ωB97M-V": 0.25, "PBE0-D3(BJ)": 0.27, "r²SCAN-D4": 0.22, "B2GP-PLYP-D3(BJ)": 0.21, "CCSD(T)": 0.14}, {"member": "e⁻ + SiH2(OH2) → SiH2⁻ + H2O (L = OH2, aqua)", "ωB97M-V": -0.39, "PBE0-D3(BJ)": -0.6, "r²SCAN-D4": -0.7, "B2GP-PLYP-D3(BJ)": -0.47, "CCSD(T)": -0.54}, {"member": "e⁻ + SiH2(OMe2) → SiH2⁻ + Me2O (L = OMe2, dimethyl ether)", "ωB97M-V": -0.15, "PBE0-D3(BJ)": -0.37, "r²SCAN-D4": -0.47, "B2GP-PLYP-D3(BJ)": -0.18, "CCSD(T)": -0.24}, {"member": "e⁻ + SiH2(thf) → SiH2⁻ + THF (L = thf, tetrahydrofuran)", "ωB97M-V": -0.04, "PBE0-D3(BJ)": -0.25, "r²SCAN-D4": -0.34, "B2GP-PLYP-D3(BJ)": -0.06, "CCSD(T)": -0.14}, {"member": "e⁻ + SiH2(SMe2) → SiH2⁻ + Me2S (L = SMe2, dimethyl sulfide)", "ωB97M-V": 0.11, "PBE0-D3(BJ)": 0.07, "r²SCAN-D4": -0.03, "B2GP-PLYP-D3(BJ)": 0.12, "CCSD(T)": 0.01}], "agreement": {"margin": 0.05, "all methods": {"on_each_member's_sign": {"agree": 9, "disagree": 1, "too_close_to_tell": 3}, "on_each_pair's_order": {"agree": 63, "disagree": 5, "too_close_to_tell": 10}}, "PBE0-D3(BJ) against ωB97M-V": {"on_each_member's_sign": {"agree": 10, "disagree": 0, "too_close_to_tell": 3}, "on_each_pair's_order": {"agree": 67, "disagree": 1, "too_close_to_tell": 10}, "mean_difference": -0.0585, "mean_absolute_difference_as_percent_of_the_mean_size": 34.3, "mean_absolute_difference_in_changes_between_members_as_percent_of_their_mean_size": 33.0}, "r²SCAN-D4 against ωB97M-V": {"on_each_member's_sign": {"agree": 10, "disagree": 0, "too_close_to_tell": 3}, "on_each_pair's_order": {"agree": 64, "disagree": 4, "too_close_to_tell": 10}, "mean_difference": -0.148, "mean_absolute_difference_as_percent_of_the_mean_size": 58.2, "mean_absolute_difference_in_changes_between_members_as_percent_of_their_mean_size": 38.2}, "B2GP-PLYP-D3(BJ) against ωB97M-V": {"on_each_member's_sign": {"agree": 10, "disagree": 0, "too_close_to_tell": 3}, "on_each_pair's_order": {"agree": 72, "disagree": 0, "too_close_to_tell": 6}, "mean_difference": 0.00692, "mean_absolute_difference_as_percent_of_the_mean_size": 12.7, "mean_absolute_difference_in_changes_between_members_as_percent_of_their_mean_size": 12.8}, "CCSD(T) against ωB97M-V": {"on_each_member's_sign": {"agree": 10, "disagree": 0, "too_close_to_tell": 3}, "on_each_pair's_order": {"agree": 73, "disagree": 0, "too_close_to_tell": 5}, "mean_difference": -0.0869, "mean_absolute_difference_as_percent_of_the_mean_size": 29.4, "mean_absolute_difference_in_changes_between_members_as_percent_of_their_mean_size": 8.4}}}]}